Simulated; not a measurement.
{"formula": "Sr6CaHf(BO3)6", "space_group": "R-3", "property": "point defect", "of": {"defect": "Li on Ca's site"}, "method": {"name": "HSE06 supercell at one k-point, with the atoms held where r²SCAN left them after a search in PBEsol, and corrected for its size", "program": "VASP 6.6.1, with our DFT code for the band gap and the permittivities, and pydefect 0.10.1 for the correction"}, "notes": ["Charges from +3 to −1 were calculated, in a supercell of 128 atoms whose images lie 12.3 Å apart. There, at one mean-value k-point, away from Γ, VASP relaxed 17 defect structures with PBEsol, and then, with r²SCAN, the best at each charge that the defect held. A relaxation stops, often at its first step in the second functional, once it is predicted to gain under 4 meV more in the first or 8 meV in the second, and that gain is counted. One that runs out of steps may have up to 50 meV left. The size correction (after Kumagai and Oba) uses a static permittivity of 11.5 to 11.7 by axis.", "The remaining notes are on the crystal's structure and ground state.", "The gap in r²SCAN is typically 20 to 30% too narrow, by our tests."], "caution": "Some of these results are doubtful; see the notes after them.", "structure": {"cell": {"a": 12.291, "c": 9.325}, "sites": [["Sr", "18f", 0.0362, 0.4666, 0.3128], ["Ca", "3a", 0, 0, 0], ["Hf", "3b", 0, 0, 0.5], ["B", "18f", 0.0597, 0.1961, 0.2376], ["O", "18f", 0.0068, 0.2641, 0.1906], ["O", "18f", 0.0345, 0.8669, 0.1538], ["O", "18f", 0.0437, 0.1587, 0.3825]], "relaxed_in": "r²SCAN", "starting_structure": "a calculated one from the Materials Cloud three-dimensional crystals database, as copied in the data set Massive Atomic Diversity"}, "values": {"stable_charges": null, "transition_levels": null}, "ground_state": {"method": "r²SCAN", "program": "our DFT code", "energy_above_hull_meV_per_atom": 0, "magnetic_order": "none"}, "notes_on_the_results": {"notes": ["VASP then ran HSE06 on four of the defect's structures and on the perfect cell, with the atoms held. Those are the states that were stable in r²SCAN or might become so, and the hybrid hasn't tested any other charge. The valence-band top is the perfect cell's highest level, moved by r²SCAN's step from its k-point to the true top, and the gap of 6.5 eV is HSE06's by our DFT code. These values leave out spin–orbit coupling, which narrows the ground state's gap by 0.03 eV.", "Its levels in HSE06 aren't settled, since not every run finished soundly.", "Counting from the valence-band top, the study from r²SCAN's energies, in the same gap, has (+1/−1) at 0.89 eV.", "These further numbers aren't settled. By HSE06's own states, at +1, 0 and −1, (+1/−1) lies 1.04 eV above the valence-band top."], "on_the_method": {"known_error": "Only two deep acceptors' levels were checked, which were 0.06 and 0.13 eV deeper than measured."}}, "run_times": {"this_property": ["Our DFT code, HSE06 single point with band energies (32 atoms, 3×3×3 k-mesh, bands at 1 k-point): 1.8 min on 16 vCPUs (AMD EPYC).", "Our DFT code, r²SCAN single point with band energies (32 atoms, 54 k-points, bands at 4 k-points): 8 s on 16 vCPUs (AMD EPYC).", "Our DFT code, r²SCAN DFPT Γ-point phonons, permittivity and Born charges with their ground state (32 atoms, 3×3×3 k-mesh, further k-points of its own for the field's response): 65 s on 16 vCPUs (AMD EPYC).", "pydefect, finite-size charge corrections, 19 runs: 2 to 3 s each on 4 vCPUs, summing to 48 s.", "Its runs, timed or not, include those on the perfect crystal, and the semilocal search for the defect's structures."]}}